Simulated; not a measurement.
{"formula": "Ti3Ni4Al2", "space_group": "P-3m1", "property": "orbital make-up of the electronic states", "method": {"name": "r²SCAN, with Löwdin's projections of the states", "program": "our DFT code", "known_error": "In our tests on 61 crystals, our DFT code and VASP agreed within 0.05 eV on a centre and 1 point on a share nine times in ten, but another choice of orbitals often changes a share by 10 to 60% of itself, and typically moves a centre by 0.1 eV, or by 0.3 for an early metal's d and 0.7 for a metal's p."}, "notes": ["Our DFT code projects the states on free atoms' orbitals, made orthogonal by Löwdin's method, and our own script averages over energy, so counts and shares are approximate.", "A shell's centre is the mean energy of the middle 80% of its filled states, over all its element's atoms, and its marks are the means around their 10% and 90% points. Its count includes its share of the bonds, so a formally empty shell has one too.", "Energies are from the Fermi level, and states are counted down to −12 eV, or −17 for Ti 3d and Al 3p. A shell may have gaps between its marks, so its centre is a mean and needn't be a level. Weight in a distant band can pull a mark far out, and the centre too.", "Densities of states are of both spins, and are converged to about 5%, except beside narrow peaks and in dips. Those at the Fermi level are averaged over about 0.1 eV, so beside a steep edge they take in its tail.", "The rest of the states lies in shells that aren't named, such as most elements' outer s, or in no orbital, as between the atoms. Most metals' empty p shells aren't projected on, so their neighbours' counts and shares take in part of that weight."], "structure": {"cell": {"a": 4.132, "c": 7.881}, "sites": [["Ti", "1a", 0, 0, 0], ["Ti", "2d", "1/3", "2/3", 0.4202], ["Ni", "2c", 0, 0, 0.335], ["Ni", "2d", "1/3", "2/3", 0.093], ["Al", "2d", "1/3", "2/3", 0.7827]], "relaxed_in": "r²SCAN", "starting_structure": "a calculated one from the Alexandria database"}, "values": {"filled_shells": {"Ti 3d": {"electrons_per_atom": 3.0, "centre_eV": -2.24, "lower_mark_eV": -4.6, "upper_mark_eV": -0.3}, "Ni 3d": {"electrons_per_atom": 8.8, "centre_eV": -2.41, "lower_mark_eV": -3.6, "upper_mark_eV": -1.0}, "Al 3p": {"electrons_per_atom": 2.7, "centre_eV": -3.37, "lower_mark_eV": -5.9, "upper_mark_eV": -0.8}}, "states_at_the_fermi_level_per_eV_per_atom": 0.8, "mean_states_per_eV_per_atom_in_ranges_from_the_fermi_level": {"−1.5 to 0 eV": 0.71, "−0.3 to 0 eV": 0.84, "0 to 0.3 eV": 0.57, "0 to 1.5 eV": 0.74}, "shares_at_the_fermi_level_percent": {"Ti 3d": 43, "Ni 3d": 40, "Al 3p": 9, "the rest": 8}, "states_at_the_fermi_level_per_eV_per_atom_of_its_element": {"Ti 3d": 1.03, "Ni 3d": 0.73, "Al 3p": 0.31}}, "ground_state": {"method": "r²SCAN", "program": "our DFT code", "energy_above_hull_meV_per_atom": 26, "magnetic_order": "none"}, "notes_on_the_results": {"notes": ["Within 1.5 eV of the Fermi level the density of states, per eV and atom and averaged over about 0.1 eV, is highest (1.14) at −0.60 eV. It stays above half of that from −0.72 to +0.08 eV. Within 1.5 eV of the Fermi level it is lowest (0.11) at −0.85 eV."]}, "run_times": {"this_property": ["Our DFT code, r²SCAN single point with density of states (9 atoms, 500 k-points, 2,916-point k-mesh for the density of states): 21 s on 16 vCPUs (AMD EPYC)."]}}